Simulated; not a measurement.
{"formula": "BaRuZn2Ge", "space_group": "P4/mmm", "property": "relaxed structure and formation energy", "method": {"name": "r²SCAN", "program": "dft", "known_error": "On alloys and other crystals with few anions or none in our tests, it missed measured formation enthalpies by 0.05 eV per atom and volumes by 1.5% on average. Its competing phases and elements may have used any of our builds. Put on one zero, their energies agreed within 0.13 meV per atom in nine of ten, but about one magnetic run in fifty ended in another state."}, "notes": ["A learned potential took the relaxation's first steps, and DFT finished it. No distortion of lower symmetry was looked for, except any that an order of spins or orbitals brings, so the crystal may be unstable against one.", "The hull is built from a list of measured and predicted phases of these elements, in the same method. Most of those were relaxed by a learned potential and then loosely by DFT, which in a few left the potential's cell as it was.", "In our tests the cohesive energies of 22 transition metals missed by 0.4 eV per atom on average, and a compound carries its elements' errors in proportion.", "The states at the Fermi level are averaged over about 0.1 eV.", "Our list of phases has no other structure of this formula, so none was compared."], "structure": {"cell": {"a": 4.918, "c": 4.698}, "sites": [["Ba", "1a", 0, 0, 0], ["Ru", "1d", 0.5, 0.5, 0.5], ["Zn", "2e", 0, 0.5, 0.5], ["Ge", "1c", 0.5, 0.5, 0]], "relaxed_in": "r²SCAN", "before_relaxation": {"source": "a calculated one from the Alexandria database", "space_group": "P4/mmm", "cell": {"a": 4.964, "c": 4.743}, "sites": [["Ba", "1a", 0, 0, 0], ["Ru", "1d", 0.5, 0.5, 0.5], ["Zn", "2e", 0, 0.5, 0.5], ["Ge", "1c", 0.5, 0.5, 0]]}}, "values": {"formation_energy_eV_per_atom": -0.369, "energy_above_hull_meV_per_atom": 35, "cohesive_energy_eV_per_atom": 3.4, "band_gap_eV": 0.0, "states_at_fermi_level_per_eV_per_atom": 0.28, "unenhanced_sommerfeld_coefficient_mJ_per_K2_per_mol_of_atoms": 0.65, "density_g_per_cm3": 6.46, "volume_Å3_per_atom": 22.72, "magnetic_order": "none", "dimensions_of_bonding": 3, "is_polar": false, "nearest_neighbours_Å": {"Ru–Ge": 2.35, "Ru–Zn": 2.46, "Ba–Zn": 3.4}, "neighbours": {"Ba": "8 Zn at 3.40 Å and 4 Ge at 3.48 Å [cuboctahedron]", "Ru": "2 Ge at 2.35 Å and 4 Zn at 2.46 Å", "Zn": "2 Ru at 2.46 Å (180° apart), 4 Ba at 3.40 Å and 4 Ge at 3.40 Å", "Ge": "2 Ru at 2.35 Å (180° apart), 8 Zn at 3.40 Å and 4 Ba at 3.48 Å"}, "shortest_distances_of_other_pairs_Å": {"Zn–Zn": 3.48}, "lowest_mixture_of_other_formulas": [{"formula": "BaZnGe", "space_group": "P6_3/mmc", "share_of_atoms": 0.6, "formation_energy_eV_per_atom": -0.596, "structure_is_from": "the Materials Project"}, {"formula": "RuZn3", "space_group": "I4/mmm", "share_of_atoms": 0.267, "formation_energy_eV_per_atom": -0.175, "structure_is_from": "the Materials Project"}, {"formula": "Ru", "share_of_atoms": 0.133}], "energy_above_that_mixture_meV_per_atom": 35}, "notes_on_the_results": {"notes": ["The formation energy is relative to bcc Ba, hcp Ru, hcp Zn and diamond Ge.", "No lower state came from starting with parallel or opposed spins.", "Its electrons could fill whole bands, but these overlap the next by at least 1.02 eV."]}, "run_times": {"relaxation_and_ground_state": ["The learned potential PET-MAD, first guess at the structure, which DFT may not use (5 atoms): 21 s on 4 vCPUs (Intel Xeon).", "r²SCAN single point, 10 runs: from 7 s (5 atoms, 288 k-points, light settings) to 17 s (10 atoms, 144 k-points, spin-polarised, light settings) on 4 vCPUs (AMD EPYC), summing to 1.9 min.", "r²SCAN relaxation, 2 runs (5 atoms, 4 steps): 11 s (320 k-points) and 21 s (768 k-points) on 4 vCPUs (AMD EPYC).", "r²SCAN single point with band energies (5 atoms, 384 k-points, bands at 193 k-points): 14 s on 4 vCPUs (AMD EPYC).", "Together these used 12 vCPU-minutes."]}}